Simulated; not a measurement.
{"formula": "Ti5AgAl4", "space_group": "P4/mmm", "property": "relaxed structure and formation energy", "method": {"name": "r²SCAN", "program": "dft", "known_error": "On alloys and other crystals with few anions or none in our tests, it missed measured formation enthalpies by 0.05 eV per atom and volumes by 1.5% on average. Its competing phases and elements may have used any of our builds. Put on one zero, their energies agreed within 0.13 meV per atom in nine of ten, but about one magnetic run in fifty ended in another state."}, "notes": ["A learned potential took the relaxation's first steps, and DFT finished it. No distortion of lower symmetry was looked for, except any that an order of spins or orbitals brings, so the crystal may be unstable against one.", "The hull is built from a list of measured and predicted phases of these elements, in the same method. Most of those were relaxed by a learned potential and then loosely by DFT, which in a few left the potential's cell as it was.", "In our tests the cohesive energies of 22 transition metals missed by 0.4 eV per atom on average, and a compound carries its elements' errors in proportion.", "The states at the Fermi level are averaged over about 0.1 eV.", "A label such as Ti1 counts that element's sites, in the structure's order.", "The formation energy is relative to ω-Ti (lower in r²SCAN than its usual form), fcc Ag and fcc Al.", "Our list of phases has no other structure of this formula, so none was compared.", "r²SCAN can give a metal moments that are too large, or that the real one lacks, and can choose the wrong order."], "caution": "Some of these results are doubtful; see the notes after them.", "structure": {"cell": {"a": 2.819, "c": 20.457}, "sites": [["Ti", "1a", 0, 0, 0], ["Ti", "2g", 0, 0, 0.1989], ["Ti", "2g", 0, 0, 0.3957], ["Ag", "1d", 0.5, 0.5, 0.5], ["Al", "2h", 0.5, 0.5, 0.0997], ["Al", "2h", 0.5, 0.5, 0.2979]], "relaxed_in": "r²SCAN", "before_relaxation": {"source": "a calculated one from the Alexandria database", "space_group": "P4/mmm", "cell": {"a": 2.839, "c": 20.311}, "sites": [["Ti", "1a", 0, 0, 0], ["Ti", "2g", 0, 0, 0.1994], ["Ti", "2g", 0, 0, 0.3947], ["Ag", "1d", 0.5, 0.5, 0.5], ["Al", "2h", 0.5, 0.5, 0.0999], ["Al", "2h", 0.5, 0.5, 0.2989]]}}, "values": {"formation_energy_eV_per_atom": -0.352, "energy_above_hull_meV_per_atom": 18, "cohesive_energy_eV_per_atom": 4.42, "band_gap_eV": 0.0, "states_at_fermi_level_per_eV_per_atom": 0.62, "unenhanced_sommerfeld_coefficient_mJ_per_K2_per_mol_of_atoms": 1.46, "density_g_per_cm3": 4.65, "volume_Å3_per_atom": 16.25, "magnetic_order": "antiferromagnetic", "kind_of_order_is_decided_in_this_method": true, "net_moment_μB_per_formula_unit": 0.0, "dimensions_of_bonding": 3, "is_polar": false, "nearest_neighbours_Å": {"Ag–Ag": 2.82, "Al–Al": 2.82, "Ti–Ti": 2.82}, "neighbours": {"Ti1": "4 Ti at 2.82 Å and 8 Al at 2.85 Å [cuboctahedron]", "Ti2": "4 Ti at 2.82 Å and 8 Al (4 at 2.84 and 4 at 2.85 Å) [cuboctahedron]", "Ti3": "4 Ti at 2.82 Å, 4 Al at 2.82 Å and 4 Ag at 2.92 Å [cuboctahedron]", "Ag": "4 Ag at 2.82 Å and 8 Ti at 2.92 Å [cuboctahedron]", "Al1": "4 Al at 2.82 Å and 8 Ti at 2.85 Å [cuboctahedron]", "Al2": "4 Al at 2.82 Å and 8 Ti (4 at 2.82 and 4 at 2.84 Å) [cuboctahedron]"}, "lowest_mixture_of_other_formulas": [{"formula": "TiAl", "space_group": "P4/mmm", "share_of_atoms": 0.7, "formation_energy_eV_per_atom": -0.444, "structure_is_from": "the Materials Project"}, {"formula": "Ti3Al", "space_group": "P6_3/mmc", "share_of_atoms": 0.2, "formation_energy_eV_per_atom": -0.296, "structure_is_from": "the Materials Project"}, {"formula": "Ag", "share_of_atoms": 0.1}], "energy_above_that_mixture_meV_per_atom": 18}, "notes_on_the_results": {"notes": ["In its magnetic order, a distortion shifts atoms by up to 0.02 Å, which is averaged out in the structure that is given."]}, "run_times": {"relaxation_and_ground_state": ["The learned potential PET-MAD, first guess at the structure, which DFT may not use (10 atoms): 27 s on 4 vCPUs (Intel Xeon).", "r²SCAN single point, 10 runs: from 9 s (10 atoms, 196 k-points, light settings) to 80 s (20 atoms, 98 k-points, spin-polarised, light settings) on 4 vCPUs, summing to 4.3 min.", "r²SCAN single point, 12 runs (spin-polarised): from 10 s (20 atoms, 162 k-points, light settings) to 2.3 min (40 atoms, 256 k-points) on 16 vCPUs, summing to 6.8 min.", "r²SCAN relaxation, 3 runs (spin-polarised, 5 steps): from 13 s (10 atoms, 242 k-points) to 3.4 min (40 atoms, 256 k-points) on 16 vCPUs (AMD EPYC), summing to 4.9 min.", "r²SCAN single point, 2 runs (20 atoms, 121 k-points, spin-polarised, light settings): 33 to 51 s each on 16 vCPUs (AMD EPYC).", "r²SCAN single point with band energies (40 atoms, 256 k-points, bands at 108 k-points, spin-polarised): 3.6 min on 16 vCPUs (AMD EPYC).", "Together these used 4.8 vCPU-hours."]}}